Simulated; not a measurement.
{"formula": "NdPdSn", "space_group": "P-62m", "property": "plasma frequency and Fermi velocity", "method": {"name": "r²SCAN", "program": "Our DFT code and BoltzTraP2 26.3.1", "known_error": "In our tests on 28 metals, its plasma frequencies missed the measured ones by 13% in the median and were mostly too high, most of all in the magnets Fe and FeSn, at 1.7 and 2.6 times the measured."}, "notes": ["BoltzTraP2 interpolated the bands from 108 irreducible k-points. The sums over the Fermi surface are at 300 K, without spin–orbit coupling. The plasma frequency is Drude's, unscreened. All electrons are taken to have one mean free path λ, which isn't calculated. Correlations that make electrons heavier are left out.", "The remaining notes are on the crystal's structure and ground state.", "Nd is calculated as trivalent, with its 4f electrons held in the core, so their moment and levels are left out. Its PAW file is pslibrary's, regenerated with an added f projector that was set by agreement with VASP.", "The ground state's values with spin–orbit coupling are our DFT code's without it, plus the changes that VASP finds in r²SCAN, since our DFT code can't add it with our PAW files that hold 4f electrons in the core."], "structure": {"cell": {"a": 7.618, "c": 4.128}, "sites": [["Nd", "3f", 0.4117, 0, 0], ["Pd", "1a", 0, 0, 0], ["Pd", "2d", "1/3", "2/3", 0.5], ["Sn", "3g", 0.7491, 0, 0.5]], "relaxed_in": "r²SCAN", "starting_structure": "a calculated one from the Materials Project"}, "values": {"plasma_frequency_eV": 2.51, "rms_fermi_velocity_1e5_m_per_s": 4.14, "resistivity_times_mean_free_path_1e-16_ohm_m2": 33.0, "lowest_plasma_frequency_eV": 2.17, "highest_plasma_frequency_eV": 3.09, "resistivity_times_mean_free_path_along_best_axis_1e-16_ohm_m2": 21.3, "resistivity_times_mean_free_path_along_worst_axis_1e-16_ohm_m2": 45.5}, "ground_state": {"method": "r²SCAN", "program": "our DFT code", "energy_above_hull_meV_per_atom": 0, "magnetic_order_without_4f_moments": "none"}, "notes_on_the_results": {"notes": ["The plasma frequency is 2.17 eV in the ab plane and 3.09 along c, with a root mean square of 2.51. On their own k-mesh, these sums have 0.32 states per eV and atom at the Fermi level.", "The resistivity times λ is 45.5 × 10⁻¹⁶ Ω m² in the ab plane and 21.3 along c, with a harmonic mean of 33.0."]}, "run_times": {"this_property": ["Our DFT code, r²SCAN single point with band energies (9 atoms, 250 k-points, bands at 42 k-points): 23 s on 4 vCPUs (AMD EPYC).", "Our DFT code, r²SCAN single point with band energies, 2 runs (9 atoms, 250 k-points): 14 s (bands at 108 k-points) and 23 s (bands at 320 k-points) on 16 vCPUs (AMD EPYC).", "BoltzTraP2, band interpolation and Boltzmann transport, 2 runs (9 atoms): 3 s (6 bands, 108 irreducible k-points) and 4 s (5 bands, 42 irreducible k-points) on 4 vCPUs (AMD EPYC).", "Together these used 12 vCPU-minutes."]}}